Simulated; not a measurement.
{"formula": "Sr2Pt3AuSi4", "space_group": "P-4m2", "property": "orbital make-up of the electronic states", "method": {"name": "r²SCAN, with Löwdin's projections of the states", "program": "our DFT code", "known_error": "In our tests on 61 crystals, our DFT code and VASP agreed within 0.05 eV on a centre and 1 point on a share nine times in ten, but another choice of orbitals often changes a share by 10 to 60% of itself, and typically moves a centre by 0.1 eV, or by 0.3 for an early metal's d and 0.7 for a metal's p."}, "notes": ["Our DFT code projects the states on free atoms' orbitals, made orthogonal by Löwdin's method, and our own script averages over energy, so counts and shares are approximate.", "A shell's centre is the mean energy of the middle 80% of its filled states, over all its element's atoms, and its marks are the means around their 10% and 90% points. Its count includes its share of the bonds, so a formally empty shell has one too.", "Energies are from the Fermi level, and states are counted down to −12 eV, or −17 for Si 3p. A shell may have gaps between its marks, so its centre is a mean and needn't be a level. Weight in a distant band can pull a mark far out, and the centre too.", "Densities of states are of both spins, and are converged to about 5%, except beside narrow peaks and in dips. Those at the Fermi level are averaged over about 0.1 eV, so beside a steep edge they take in its tail.", "The rest of the states lies in shells that aren't named, such as most elements' outer s, or in no orbital, as between the atoms. Most metals' empty p shells aren't projected on, so their neighbours' counts and shares take in part of that weight.", "The empty d shell of Sr is projected on for the shares, and not for the counts.", "The d shell of Sr is wide enough to take in part of the neighbours' states, so its weight at the Fermi level can be too high.", "These states are calculated without spin–orbit coupling, which would split Au 5d and Pt 5d."], "values": {"filled_shells": {"Pt 5d": {"electrons_per_atom": 9.0, "centre_eV": -4.09, "lower_mark_eV": -6.1, "upper_mark_eV": -2.0}, "Au 5d": {"electrons_per_atom": 9.6, "centre_eV": -5.59, "lower_mark_eV": -7.0, "upper_mark_eV": -3.5}, "Si 3p": {"electrons_per_atom": 3.0, "centre_eV": -3.65, "lower_mark_eV": -6.9, "upper_mark_eV": -0.5}}, "states_at_the_fermi_level_per_eV_per_atom": 0.38, "mean_states_per_eV_per_atom_in_ranges_from_the_fermi_level": {"−1.5 to 0 eV": 0.48, "−0.3 to 0 eV": 0.39, "0 to 0.3 eV": 0.38, "0 to 1.5 eV": 0.34}, "shares_at_the_fermi_level_percent": {"Si 3p": 45, "Sr 4d": 21, "Pt 5d": 19, "Au 5d": 4, "the rest": 12}, "states_at_the_fermi_level_per_eV_per_atom_of_its_element": {"Sr 4d": 0.4, "Pt 5d": 0.24, "Au 5d": 0.14, "Si 3p": 0.43}}, "structure": {"cell": {"a": 4.336, "c": 9.931}, "sites": [["Sr", "2g", 0, 0.5, 0.2552], ["Pt", "1a", 0, 0, 0], ["Pt", "2g", 0, 0.5, 0.619], ["Au", "1b", 0.5, 0.5, 0], ["Si", "1c", 0.5, 0.5, 0.5], ["Si", "1d", 0, 0, 0.5], ["Si", "2g", 0, 0.5, 0.8671]], "relaxed_in": "r²SCAN", "starting_structure": "a calculated one from the Alexandria database"}, "ground_state": {"method": "r²SCAN", "program": "our DFT code", "energy_above_hull_meV_per_atom": 21, "magnetic_order": "none"}, "notes_on_the_results": {"notes": ["Within 1.5 eV of the Fermi level the density of states, per eV and atom and averaged over about 0.1 eV, is highest (0.57) at −0.85 eV. It stays above half of that from −2.23 to +1.38 eV, which reaches beyond those 1.5 eV. Within 1.5 eV of the Fermi level it is lowest (0.27) at the upper end of that range."]}, "run_times": {"this_property": ["Our DFT code, r²SCAN single point with density of states, 2 runs (10 atoms, 256 k-points, 1,575-point k-mesh for the density of states): 25 s each on 16 vCPUs (AMD EPYC).", "Of these, the runs added for the analysis of the shells (methods run: r²SCAN) used 6.7 vCPU-minutes.", "Of these, the runs added for the analysis of the Fermi level (methods run: r²SCAN) used 6.7 vCPU-minutes.", "A calculation may also rest on runs that weren't added for it."]}}